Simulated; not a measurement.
{"formula": "Sr2RhAl3", "space_group": "P6_3/mmc", "property": "orbital make-up of the electronic states", "method": {"name": "r²SCAN, with Löwdin's projections of the states", "program": "our DFT code", "known_error": "In our tests on 61 crystals, our DFT code and VASP agreed within 0.05 eV on a centre and 1 point on a share nine times in ten, but another choice of orbitals often changes a share by 10 to 60% of itself, and typically moves a centre by 0.1 eV, or by 0.3 for an early metal's d and 0.7 for a metal's p."}, "notes": ["Our DFT code projects the states on free atoms' orbitals, made orthogonal by Löwdin's method, and our own script averages over energy, so counts and shares are approximate.", "A shell's centre is the mean energy of the middle 80% of its filled states, over all its element's atoms, and its marks are the means around their 10% and 90% points. Its count includes its share of the bonds, so a formally empty shell has one too.", "Energies are from the Fermi level, and states are counted down to −12 eV, or −17 for Al 3p. A shell may have gaps between its marks, so its centre is a mean and needn't be a level. Weight in a distant band can pull a mark far out, and the centre too.", "Densities of states are of both spins, and are converged to about 5%, except beside narrow peaks and in dips. Those at the Fermi level are averaged over about 0.1 eV, so beside a steep edge they take in its tail.", "The rest of the states lies in shells that aren't named, such as most elements' outer s, or in no orbital, as between the atoms. Most metals' empty p shells aren't projected on, so their neighbours' counts and shares take in part of that weight.", "The empty d shell of Sr is projected on for the shares, and not for the counts.", "The d shell of Sr is wide enough to take in part of the neighbours' states, so its weight at the Fermi level can be too high."], "structure": {"cell": {"a": 5.846, "c": 8.936}, "sites": [["Sr", "4f", "1/3", "2/3", 0.0524], ["Rh", "2a", 0, 0, 0], ["Al", "6h", 0.8477, 0.6954, 0.25]], "relaxed_in": "r²SCAN", "starting_structure": "a calculated one from the Alexandria database"}, "values": {"filled_shells": {"Rh 4d": {"electrons_per_atom": 8.6, "centre_eV": -2.18, "lower_mark_eV": -3.5, "upper_mark_eV": -1.2}, "Al 3p": {"electrons_per_atom": 2.5, "centre_eV": -2.29, "lower_mark_eV": -5.7, "upper_mark_eV": -0.4}}, "states_at_the_fermi_level_per_eV_per_atom": 0.5, "mean_states_per_eV_per_atom_in_ranges_from_the_fermi_level": {"−1.5 to 0 eV": 0.53, "−0.3 to 0 eV": 0.56, "0 to 0.3 eV": 0.43, "0 to 1.5 eV": 0.41}, "shares_at_the_fermi_level_percent": {"Al 3p": 48, "Sr 4d": 27, "Rh 4d": 14, "the rest": 11}, "states_at_the_fermi_level_per_eV_per_atom_of_its_element": {"Sr 4d": 0.41, "Rh 4d": 0.41, "Al 3p": 0.48}}, "ground_state": {"method": "r²SCAN", "program": "our DFT code", "energy_above_hull_meV_per_atom": 89, "magnetic_order": "none"}, "notes_on_the_results": {"notes": ["Within 1.5 eV of the Fermi level the density of states, per eV and atom and averaged over about 0.1 eV, is highest (0.74) at the upper end of that range. Within 1.5 eV of the Fermi level it is lowest (0.27) at +0.95 eV."]}, "run_times": {"this_property": ["Our DFT code, r²SCAN single point with density of states, 2 runs (12 atoms, 196 k-points, 1,352-point k-mesh for the density of states): 13 to 15 s each on 16 vCPUs (AMD EPYC).", "Of these, the runs added for the analysis of the shells (methods run: r²SCAN) used 3.5 vCPU-minutes.", "Of these, the runs added for the analysis of the Fermi level (methods run: r²SCAN) used 4.0 vCPU-minutes.", "A calculation may also rest on runs that weren't added for it."]}}